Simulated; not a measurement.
{"formula": "Tl4U3PuO12", "space_group": "C2/m", "property": "magnetic ordering temperature, exchange couplings and magnons", "method": {"name": "r²SCAN+U (U = 1 eV on uranium and 1 eV on Pu) fit to collinear orders' energies, with a classical Monte Carlo", "program": "The DFT code and UppASD 6.0.2", "known_error": "Our tests had too few crystals with such spins to give its error."}, "notes": ["Because of the f moments of Pu and U, none of the figures below is given as a value.", "The couplings are from the energies of collinear orders, with the relaxed crystal held. 23 runs were made, in cells of up to 80 atoms. The k-meshes have 8 to 16 points.", "The Curie–Weiss temperature is much rougher than an ordering temperature, and can have the wrong sign where couplings compete.", "With a U the couplings and magnons may still be too strong. Classical spins order too low, which can hide that in the temperature.", "An element's sites are numbered as they come in the structure.", "The remaining notes are on the crystal's structure and ground state.", "The ground state's moments on uranium and plutonium are the spins alone, without the orbital moments that spin–orbit coupling brings. The real moments on uranium and plutonium, and their order, may be quite different, or they may vanish.", "In our tests on UO₂, CeO₂ and CeF₃, the gap in r²SCAN+U was about 1 to 3 eV too narrow (against the measured gaps in Chen and Kaltsoyannis, J. Phys. Chem. C 126, 11426, 2022; Lukens et al., Chemical Science, 2023; and Itoh et al., Journal of Luminescence, 2009).", "With spin–orbit coupling a gap in r²SCAN+U is usually too narrow, so it needn't be nearer the real one than the gap without.", "r²SCAN+U can choose the wrong magnetic order, or give one to a crystal that really has none.", "With a U, an order of the f orbitals can distort a crystal far more than it really does."], "caution": "The crystal's structure or ground state is in some doubt; see the notes after the results.", "values": {"neel_temperature_K": null}, "structure": {"cell": {"a": 8.678, "b": 12.247, "c": 7.505, "beta": 125.04}, "sites": [["Tl", "2a", 0, 0, 0], ["Tl", "2b", 0, 0.5, 0], ["Tl", "4f", 0.25, 0.25, 0.5], ["U", "2c", 0, 0, 0.5], ["U", "4e", 0.25, 0.25, 0], ["Pu", "2d", 0, 0.5, 0.5], ["O", "4g", 0, 0.2507, 0], ["O", "4i", 0.2352, 0, 0.4962], ["O", "8j", 0.1221, 0.122, 0.7427], ["O", "8j", 0.1318, 0.3723, 0.7594]], "relaxed_in": "r²SCAN+U (U = 1 eV on uranium and 1 eV on Pu)", "starting_structure": "a calculated one from the Alexandria database"}, "ground_state": {"method": "r²SCAN+U", "program": "dft", "energy_above_hull_meV_per_atom": 36, "magnetic_order": "antiferromagnetic"}, "notes_on_the_results": {"notes": ["They are fitted to E = −Σ J e·e over pairs of unit vectors, so a positive J favours parallel spins. There are 16 couplings, out to 8.7 Å, which take in those of longer bonds. Of the couplings, 1 is too small to tell from none, and taken as none. The fit has no separate term for 2 bonds within that reach, the shortest at 8.68 Å, so their couplings are either missing or taken in by others. The fit misses the energies by 0.00 meV per spin, where those energies span 6.0 meV per spin. The spins are U2 1.0 and Pu 4.0 μB, by the orders' net moments. Spin–orbit coupling is left out, and the functional describes the f moments of Pu and U badly, so what follows may be far from the truth.", "The chief couplings in meV, each with the first atom's number of such neighbours and how their spins lie: U2–Pu −0.97 (2 at 4.34 Å, opposed), +0.02 (2 at 6.12 Å, parallel), +0.02 (2 at 6.15 Å, parallel); U2–U2 −2.37 (2 at 4.34 Å, opposed), −0.06 (2 at 6.12 Å, parallel), −0.06 (2 at 6.14 Å, parallel), −0.06 (2 at 7.50 Å, opposed), −0.04 (2 at 7.50 Å, opposed), −0.02 (2 at 7.50 Å, opposed), −0.03 (2 at 7.54 Å, opposed), +0.07 (2 at 8.67 Å, parallel), +0.04 (2 at 8.67 Å, parallel); Pu–Pu −0.02 (4 at 7.50 Å, opposed), −0.01 (2 at 7.50 Å, opposed), −0.01 (4 at 8.67 Å, parallel).", "All of one atom's couplings add up to: U2 +7.04, Pu +4.07 meV. In such a sum each counts as positive where it favours this order. In the model, parallel spins lie 6.0 meV per spin above this order, with the structure held.", "In the model this order is stable against every small turn, so no spiral, canting or other order lies lower.", "In a classical Monte Carlo (UppASD) it orders at 15 K, against 24 K in mean field. The Curie–Weiss temperature is −9.0 K for these classical spins.", "Magnons, by UppASD's linear spin-wave theory without anisotropy: their band is 15 meV wide, and long waves travel at 1.5 km/s in the fastest direction and 1.1 in the slowest.", "With the same couplings, quantum spins that all had one S would have mean-field and Curie–Weiss temperatures (S + 1)/S times as large as these classical ones. But the model's moments differ in size, and if the real spins do too, no such factor holds.", "The remaining notes are on the crystal's structure and ground state.", "The crystal's structure is within 0.1 Å of space group I4/mmm.", "The crystal's relaxation began in space group Im-3m with 20 atoms in the primitive cell, and didn't keep that symmetry.", "The ground state's band edges weren't searched for again with spin–orbit coupling, so its gap with that may be too wide."]}, "run_times": {"this_property": ["r²SCAN+U single point, 23 runs (spin-polarised): from 50 s (40 atoms, 16 k-points) to 7.5 min (80 atoms, 8 k-points) on 16 vCPUs (AMD EPYC), summing to 69 min.", "UppASD, classical Heisenberg Monte Carlo temperature scan with the model's ground state and spin waves (6 spins and 70 couplings per cell, supercells of some thousands of spins): 16 s on 16 vCPUs (Intel Xeon).", "Together these used 18 vCPU-hours."]}}